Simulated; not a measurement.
{"formula": "La5Mg4Ga", "space_group": "P4/mmm", "property": "Bader charges", "method": {"name": "r²SCAN, with Bader's analysis of the density", "program": "our DFT code", "known_error": "In our tests on over 100 crystals, our DFT code's and VASP's mean charges of an element differed by 0.01 e in the median, and by about 0.3 e at most, in perchlorates, where our DFT code's match a calculation with all the electrons."}, "notes": ["Sites are numbered by element in the order of the structure's list, and are given only where an element's atoms differ by 0.05 e or more.", "A Bader charge is not an oxidation state: in a salt it's usually smaller, and in an alloy it also counts how the atoms share the space.", "Our own script averages the atoms' charges, and gives any maximum of the density on a bond between two like atoms of a non-metal or metalloid to those atoms.", "Electrons between the atoms, as in an electride, count as an atom's unless the density has a maximum there."], "caution": "The crystal's structure or ground state is in some doubt; see the notes after the results.", "values": {"mean_charges_e": {"La": 0.77, "Mg": -0.59, "Ga": -1.51}, "charges_of_unlike_sites_e": {"La1": 0.62, "La2": 0.64, "La3": 0.98, "Mg1": -0.62, "Mg2": -0.56}, "mean_basin_volumes_Å3": {"La": 31.0, "Mg": 29.7, "Ga": 32.1}}, "structure": {"cell": {"a": 3.906, "c": 20.061}, "sites": [["La", "1a", 0, 0, 0], ["La", "2g", 0, 0, 0.2048], ["La", "2g", 0, 0, 0.4133], ["Mg", "2h", 0.5, 0.5, 0.1023], ["Mg", "2h", 0.5, 0.5, 0.3057], ["Ga", "1d", 0.5, 0.5, 0.5]], "relaxed_in": "r²SCAN", "starting_structure": "a calculated one from the Alexandria database"}, "ground_state": {"method": "r²SCAN", "program": "our DFT code", "energy_above_hull_meV_per_atom": 23, "magnetic_order": "ferrimagnetic", "kind_of_order_is_decided_in_this_method": false}, "notes_on_the_results": {"notes": ["The remaining notes are on the crystal's structure and ground state.", "The magnetic order is undecided, since a rougher run with opposed spins, which are slight within the atomic spheres, ended near or below parallel spins and wasn't followed up. DFT often gives a metal weak moments that the real one lacks, so this one's may not be real."]}, "run_times": {"this_property": ["Our DFT code, r²SCAN single point with Bader charges (10 atoms, 324 k-points, spin-polarised): 30 s on 16 vCPUs (AMD EPYC)."]}}